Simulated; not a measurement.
{"material": "amorphous Al₇₄Si₂₆ oxynitride with 43% N", "nominal_atomic_percent": {"Al": 31.6, "N": 24.64, "O": 32.66, "Si": 11.1}, "how_its_cells_were_made": "The learned potential PET-MAD-S 1.6 cooled 6 melts of about 100 atoms (starting temperature 3500 to 4300 K) at 77 to 94 K/ps, with its pressure corrected to DFT's, to 45% of their starting temperature, and then to 300 K in a few ps. VASP, in r²SCAN+rVV10 without spin, then relaxed each glass's atoms and volume at 0 K. Springs kept the hot anions from pairing. So fast a quench leaves more disorder than a real glass has, and the composition may really crystallise or unmix.", "cells": 6, "density": {"method": "The volume that VASP's r²SCAN+rVV10 gave after the learned potential's quench.", "known_error": "It was 4% from the measured density (root mean square) in 45 oxide glasses and dense films.", "g_per_cm3": 3.03}, "thermal_conductivity": {"method": "Calculated by the harmonic theory of Allen and Feldman, in r²SCAN+rVV10 without spin, by our plane-wave PAW DFT code. That relaxed each cell's atoms again at its volume, to 0.003 eV/Å, and found its force constants by perturbation theory, at 500 eV and Γ. They were interpolated to 4×4×4 wavevectors, with the long-ranged forces of the Born charges. A mode's diffusivity sums its couplings to the others by the heat flux, and we gave that sum's delta function a Gaussian's standard deviation of 1.6 to 1.7 meV, which is four spacings of the lower half of the modes. The modes have Bose–Einstein statistics, and the structure is frozen at every temperature. Anharmonicity, the long free paths of sound waves, any electrons' heat and a film's interfaces are left out.", "known_error": "It usually reads low, and it failed its check on films. For about 55 bulk oxide glasses at room temperature, it gave a median 0.8 of the measured value, and 0.65 to 1.1 for eight in ten. About a quarter of those were measured as diffusivities, which we multiplied by our own heat capacities. For 19 oxide and nitride films the median was 0.8 too, but that range was 0.5 to 1.6, and it predicted the changes between one laboratory's films no better than assuming none. In–Zn and In–Ga–Zn oxides read 0.45 to 0.75, and no oxide of Hf or Zr could be checked. Other temperatures are nearly unchecked, and the cold values can be much lower still, as Si₃N₄'s was at 100 K.", "numerical_tests": "In tests on three to fourteen oxide cells each, other k-points, a higher cutoff or HSE06 moved the value at 300 K by under 2%. Twice the atoms moved Al₂O₃'s by 2%, and SiO₂'s by −1 ± 8%. VASP's force constants, with our own sum, agreed within 3% in two cells.", "cautions": ["Some of these results are doubtful; see the notes after them."], "at_300_k_w_per_m_k": 1.39, "its_standard_error_over_the_cells": 0.01, "by_cell_at_300_k_w_per_m_k": {"1": 1.44, "2": 1.39, "3": 1.36, "4": 1.41, "5": 1.4, "6": 1.38}, "thermal_diffusivity_at_300_k_mm2_per_s": 0.61, "by_temperature_w_per_m_k": {"100 K": 0.531, "150 K": 0.847, "200 K": 1.09, "250 K": 1.26, "300 K": 1.39, "400 K": 1.56, "500 K": 1.66, "600 K": 1.72}, "notes_on_the_results": {"cautions": ["In cells 1, 2, 3, 4 and 6, halving or doubling the Gaussian changes the value at 100 K by 10 to 13%."]}}, "minimum_thermal_conductivity": {"method": "Cahill and Pohl's formula, for comparison, with the speeds of sound from Voigt's averages of VASP's r²SCAN+rVV10 elastic constants. For those a learned potential proposed how the ions follow a strain.", "known_error": "For about 75 oxides and nitrides, the value at 300 K was a median 1.0 times the measured one, and 0.7 to 1.6 for eight in ten. Such cells' Young's moduli average about a fifth under the measured ones, so the speeds are probably a tenth low.", "longitudinal_and_transverse_speeds_km_per_s": [8.68, 4.82], "at_300_k_w_per_m_k": 1.5, "at_high_temperature_w_per_m_k": 2.0}, "thermodynamics": {"method": "Our harmonic sums over the same r²SCAN+rVV10 modes of our DFT code, at constant volume.", "known_error": "They weren't checked against measurements. They leave out anharmonicity, expansion, the glass transition and the configurational entropy.", "heat_capacity_j_per_g_k": {"100 K": 0.205, "150 K": 0.372, "200 K": 0.523, "250 K": 0.651, "300 K": 0.754, "400 K": 0.902, "500 K": 0.995, "600 K": 1.06}, "vibrational_entropy_at_300_k_j_per_k_and_mole_of_atoms": 12.2, "zero_point_energy_mev_per_atom": 97.3}, "vibrations": {"method": "Our sums over the same harmonic r²SCAN+rVV10 modes and Allen–Feldman diffusivities of our DFT code, with the cells pooled. A participation ratio is 1 where all atoms share a mode's energy equally.", "known_error": "They weren't checked against measurements. In four cells of various glasses, VASP's wavenumbers agreed within about 5 cm⁻¹ (root mean square). So small a cell describes the lowest band poorly, and overstates a localised mode's participation ratio.", "columns": ["per cent of the modes", "their mean diffusivity in mm²/s", "per cent of the conductivity at 300 K", "their mean participation ratio at Γ", "per cent of the infrared intensity at Γ, by the Born charges of every cell"], "by_wavenumber_per_cm": {"0 to 100": [1.7, 1.73, 7.7, 0.24, 0.2], "100 to 200": [9.4, 0.868, 20.7, 0.45, 1.5], "200 to 300": [14.1, 0.727, 24.2, 0.48, 3.1], "300 to 400": [14.1, 0.661, 19.8, 0.48, 5.8], "400 to 500": [11.4, 0.538, 11.3, 0.46, 8.0], "500 to 600": [11.3, 0.429, 7.5, 0.41, 11.8], "600 to 700": [10.6, 0.312, 4.2, 0.36, 17.1], "700 to 800": [9.0, 0.224, 2.0, 0.25, 19.1], "800 to 900": [7.7, 0.231, 1.4, 0.21, 14.6], "900 to 1000": [5.8, 0.213, 0.7, 0.14, 9.8], "1000 to 1100": [3.6, 0.207, 0.3, 0.09, 6.2], "1100 to 1200": [1.1, 0.144, 0.1, 0.04, 2.3], "1200 to 1300": [0.2, 0.057, 0.0, 0.02, 0.5]}}, "dielectric_response": {"method": "Perturbation theory in r²SCAN+rVV10 by our DFT code, on a shifted 2×2×2 mesh, with the ions' part from the harmonic modes at Γ. One soft mode can dominate that part in a cell, so these are medians over every cell.", "known_error": "These weren't themselves checked against measurements. In 356 oxide cells both constants were a median 2% above those of a method in VASP, whose static constant erred by about 25% against measured oxides. That one was 1.6 to 1.8 times too high for five of nine films with much La or Zr, and only 0.4 to 0.6 of the four highest measured constants, those of Nb₂O₅, SrTa₂O₆, LaLuO₃ and a bismuth borate.", "electronic_dielectric_constant": 3.33, "static_dielectric_constant": 8.37, "mean_born_charges_e": {"Al": 2.72, "N": -2.28, "O": -1.97, "Si": 3.12}}, "run_times": ["r²SCAN+rVV10 relaxation, perturbation theory with a field and Allen–Feldman sums in our DFT code, 6 runs (96 to 103 atoms): 287 to 414 s each on 16 vCPUs (AMD EPYC)."]}